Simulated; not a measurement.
{"formula": "YbCr2Al20", "space_group": "Fd-3m", "property": "plasma frequency and Fermi velocity", "method": {"name": "r²SCAN", "program": "The DFT code and BoltzTraP2 26.3.1", "known_error": "In our tests on 28 metals, its plasma frequencies missed the measured ones by 13% in the median and were mostly too high, most of all in the magnets Fe and FeSn, at 1.7 and 2.6 times the measured."}, "notes": ["BoltzTraP2 interpolated the bands from 3654 irreducible k-points. The sums over the Fermi surface are at 300 K, without spin–orbit coupling. The plasma frequency is Drude's, unscreened. All electrons are taken to have one mean free path λ, which isn't calculated. Correlations that make electrons heavier are left out.", "These are the figures of the magnetic order that is given, and can change much with that order.", "The remaining notes are on the crystal's structure and ground state.", "r²SCAN binds trivalent Yb too weakly, by about 0.6 eV for each Yb atom beyond its usual error, and divalent YbCl₂ by 0.4, in our tests against measurement. It also puts Yb's filled 4f levels too high, which narrows the gap of a compound of divalent Yb or closes it.", "r²SCAN can give a metal moments that are too large, or that the real one lacks, and can choose the wrong order."], "structure": {"origin_choice": 2, "cell": {"a": 14.33}, "sites": [["Yb", "8a", 0.125, 0.125, 0.125], ["Cr", "16d", 0.5, 0.5, 0.5], ["Al", "16c", 0, 0, 0], ["Al", "48f", 0.4882, 0.125, 0.125], ["Al", "96g", 0.0587, 0.0587, 0.3257]], "relaxed_in": "r²SCAN", "starting_structure": "a measured one from the Crystallography Open Database"}, "values": {"plasma_frequency_eV": 2.83, "rms_fermi_velocity_1e5_m_per_s": 3.58, "resistivity_times_mean_free_path_1e-16_ohm_m2": 25.2, "spin_polarisation_of_current_percent": 0}, "ground_state": {"method": "r²SCAN", "program": "dft", "energy_above_hull_meV_per_atom": 0, "magnetic_order": "ferromagnetic"}, "notes_on_the_results": {"notes": ["The mean plasma frequency is 2.00 eV for the majority spin and 2.00 eV for the minority spin, which add in squares. In these sums the two spins have 0.21 and 0.17 states per eV and atom, with root-mean-square velocities of 3.41 and 3.78 × 10⁵ m/s. With one relaxation time, the current's spin polarisation is 0%."]}, "run_times": {"this_property": ["r²SCAN single point with band energies, 38 runs (46 atoms, 5×5×5 k-mesh, spin-polarised): from 41 s (bands at 10 k-points) to 5.8 min (bands at 304 k-points) on 16 vCPUs (AMD EPYC), summing to 2.2 h.", "BoltzTraP2, band interpolation and Boltzmann transport, 7 runs (46 atoms): from 4 s (27 bands, 10 irreducible k-points) to 67 s (28 bands, 1,330 irreducible k-points) on 4 vCPUs, summing to 1.9 min.", "BoltzTraP2, band interpolation and Boltzmann transport (46 atoms, 28 bands, 3,654 irreducible k-points): 3.5 min on 32 vCPUs (Intel Xeon).", "Together these used 37 vCPU-hours."]}}